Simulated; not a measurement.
{"formula": "CsLiCl2", "space_group": "P4/nmm", "property": "Bader charges", "method": {"name": "r²SCAN+rVV10, with Bader's analysis of the density", "program": "our DFT code", "known_error": "In our tests on over 100 crystals, our DFT code's and VASP's mean charges of an element differed by 0.01 e in the median, and by about 0.3 e at most, in perchlorates, where our DFT code's match a calculation with all the electrons."}, "notes": ["A Bader charge is not an oxidation state: in a salt it's usually smaller, and in an alloy it also counts how the atoms share the space.", "Our own script averages the atoms' charges, and gives any maximum of the density on a bond between two like atoms of a non-metal or metalloid to those atoms.", "The remaining notes are on the crystal's structure and ground state.", "The gap of a halide in r²SCAN+rVV10 is typically 25 to 35% too narrow, by our tests."], "values": {"mean_charges_e": {"Cs": 0.85, "Li": 0.91, "Cl": -0.88}, "mean_basin_volumes_Å3": {"Cs": 36.9, "Li": 3.7, "Cl": 34.3}}, "structure": {"origin_choice": 2, "cell": {"a": 4.866, "c": 9.348}, "sites": [["Cs", "2c", 0.25, 0.25, 0.3018], ["Li", "2c", 0.25, 0.25, 0.919], ["Cl", "2a", 0.75, 0.25, 0], ["Cl", "2c", 0.25, 0.25, 0.6695]], "relaxed_in": "r²SCAN+rVV10", "starting_structure": "a calculated one from the Materials Project"}, "ground_state": {"method": "r²SCAN+rVV10", "program": "our DFT code", "energy_above_hull_meV_per_atom": 3, "magnetic_order": "none"}, "run_times": {"this_property": ["Our DFT code, r²SCAN+rVV10 single point with Bader charges (8 atoms, 192 k-points): 10 s on 4 vCPUs (AMD EPYC)."]}}